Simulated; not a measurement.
{"formula": "CsNa2NpI8", "space_group": "P2/m", "property": "Bader charges", "method": {"name": "r²SCAN+U (U = 1 eV on Np), with Bader's analysis of the density", "program": "our DFT code", "known_error": "In our tests on over 100 crystals, our DFT code's and VASP's mean charges of an element differed by 0.01 e in the median, and by about 0.3 e at most, in perchlorates, where our DFT code's match a calculation with all the electrons."}, "notes": ["Sites are numbered by element in the order of the structure's list, and are given only where an element's atoms differ by 0.05 e or more.", "A Bader charge is not an oxidation state: in a salt it's usually smaller, and in an alloy it also counts how the atoms share the space.", "Our own script averages the atoms' charges, and gives any maximum of the density on a bond between two like atoms of a non-metal or metalloid to those atoms.", "The values leave out spin–orbit coupling.", "The remaining notes are on the crystal's structure and ground state.", "The ground state's moments on neptunium are the spins alone, without the orbital moments that spin–orbit coupling brings. The real moments on neptunium, and their order, may be quite different, or they may vanish.", "r²SCAN+U can choose the wrong magnetic order, or give one to a crystal that really has none."], "values": {"mean_charges_e": {"Cs": 0.85, "Na": 0.88, "Np": 1.96, "I": -0.57}, "charges_of_unlike_sites_e": {"I1": -0.43, "I2": -0.63, "I3": -0.61}, "mean_basin_volumes_Å3": {"Cs": 41.4, "Na": 11.3, "Np": 21.3, "I": 53.9}}, "structure": {"cell": {"a": 6.781, "b": 10.75, "c": 7.692, "beta": 91.57}, "sites": [["Cs", "1a", 0, 0, 0], ["Na", "2l", 0.5, 0.2709, 0.5], ["Np", "1b", 0, 0.5, 0], ["I", "2m", 0.2495, 0, 0.4869], ["I", "2n", 0.2486, 0.5, 0.3308], ["I", "4o", 0.2472, 0.2993, 0.8457]], "relaxed_in": "r²SCAN+U (U = 1 eV on Np)", "starting_structure": "a calculated one from the Alexandria database"}, "ground_state": {"method": "r²SCAN+U", "program": "our DFT code", "energy_above_hull_meV_per_atom": 84, "magnetic_order": "antiferromagnetic"}, "notes_on_the_results": {"notes": ["The basins leave out 8% of the cell, where the density is under 0.001 electrons per bohr³."]}, "run_times": {"this_property": ["Our DFT code, r²SCAN+U single point with Bader charges (24 atoms, 84 k-points, spin-polarised): 5.7 min on 16 vCPUs (Intel Xeon)."]}}